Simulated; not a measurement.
{"formula": "CaYIr6B4", "space_group": "Pmmm", "property": "relaxed structure and formation energy", "method": {"name": "r²SCAN", "program": "our DFT code", "known_error": "On alloys and other crystals with few anions or none in our tests, it missed measured formation enthalpies by 0.05 eV per atom and volumes by 1.5% on average. Its competing phases and elements may have used one too. Put on one zero, their energies agreed within 0.13 meV per atom in nine of ten, but about one magnetic run in fifty ended in another state."}, "notes": ["A learned potential took the relaxation's first steps, and DFT finished it. No distortion of lower symmetry was looked for, except any that an order of spins or orbitals brings, so the crystal may be unstable against one.", "The values with spin–orbit coupling rest on a further run, with no atom moved and the spins started along c. All the others leave it out. In our tests on six compounds, our DFT code and VASP differed by 0.01 eV per atom on average in the coupling's effect on the formation energy.", "The hull is built from a list of measured and predicted phases of these elements, in the same method. Most of those were relaxed by a learned potential and then loosely by DFT, which in a few left the potential's cell as it was.", "In our tests the cohesive energies of 22 transition metals missed by 0.4 eV per atom on average, and a compound carries its elements' errors in proportion.", "The states at the Fermi level are averaged over about 0.1 eV.", "A label such as Ir1 counts that element's sites, in the structure's order.", "Our list of phases has no other structure of this formula, so none was compared."], "caution": "Some of these results are doubtful; see the notes after them.", "structure": {"cell": {"a": 2.937, "b": 5.6, "c": 9.693}, "sites": [["Ca", "1a", 0, 0, 0], ["Y", "1g", 0, 0.5, 0.5], ["Ir", "1d", 0.5, 0, 0.5], ["Ir", "1f", 0.5, 0.5, 0], ["Ir", "4v", 0.5, 0.2527, 0.2532], ["B", "2q", 0, 0, 0.3316], ["B", "2r", 0, 0.5, 0.1653]], "relaxed_in": "r²SCAN", "before_relaxation": {"source": "a calculated one, made by putting other elements into a structure from the Materials Project or the Crystallography Open Database and relaxing it with the learned potential PET-OMat", "space_group": "Pmmm", "cell": {"a": 2.977, "b": 5.608, "c": 9.715}, "sites": [["Ca", "1a", 0, 0, 0], ["Y", "1g", 0, 0.5, 0.5], ["Ir", "1d", 0.5, 0, 0.5], ["Ir", "1f", 0.5, 0.5, 0], ["Ir", "4v", 0.5, 0.2528, 0.2535], ["B", "2q", 0, 0, 0.3321], ["B", "2r", 0, 0.5, 0.1653]]}}, "values": {"formation_energy_eV_per_atom": -0.698, "energy_above_hull_meV_per_atom": 19, "cohesive_energy_eV_per_atom": 6.84, "band_gap_eV": 0.0, "states_at_fermi_level_per_eV_per_atom": 0.24, "unenhanced_sommerfeld_coefficient_mJ_per_K2_per_mol_of_atoms": 0.56, "density_g_per_cm3": 13.81, "volume_Å3_per_atom": 13.28, "magnetic_order": "ferromagnetic", "kind_of_order_is_decided_in_this_method": false, "net_moment_μB_per_formula_unit": 0.17, "formation_energy_with_spin_orbit_eV_per_atom": -0.678, "band_gap_with_spin_orbit_eV": 0.0, "states_at_fermi_level_with_spin_orbit_per_eV_per_atom": 0.25, "dimensions_of_bonding": 3, "is_polar": false, "nearest_neighbours_Å": {"Ir–B": 2.17, "Ca–Ca": 2.94, "Y–Y": 2.94}, "neighbours": {"Ca": "2 Ca at 2.94 Å, 12 Ir (4 at 3.16 and 8 at 3.19 Å) and 6 B (2 at 3.21 and 4 at 3.23 Å)", "Y": "2 Y at 2.94 Å, 12 Ir (8 at 3.13 and 4 at 3.16 Å) and 6 B at 3.24 Å", "Ir1": "4 B at 2.20 Å, 6 Ir (4 at 2.78 and 2 at 2.94 Å) and 4 Y at 3.16 Å", "Ir2": "4 B at 2.17 Å, 6 Ir (4 at 2.82 and 2 at 2.94 Å) and 4 Ca at 3.16 Å", "Ir3": "4 B (2 at 2.18 and 2 at 2.19 Å), 6 Ir at 2.77 to 2.94 Å, 2 Y at 3.13 Å and 2 Ca at 3.19 Å", "B1": "6 Ir (4 at 2.18 and 2 at 2.20 Å), 1 Ca at 3.21 Å and 2 Y at 3.24 Å", "B2": "6 Ir (2 at 2.17 and 4 at 2.19 Å), 2 Ca at 3.23 Å and 1 Y at 3.24 Å"}, "lowest_mixture_of_other_formulas": [{"formula": "Ca3Ir8B6", "space_group": "Fmmm", "share_of_atoms": 0.472, "formation_energy_eV_per_atom": -0.702, "structure_is_by_analogy": true}, {"formula": "Y2Ir9B6", "space_group": "P6/mmm", "share_of_atoms": 0.283, "formation_energy_eV_per_atom": -0.657, "structure_is_from": "OQMD"}, {"formula": "Y2Ir5B2", "space_group": "R-3m", "share_of_atoms": 0.15, "formation_energy_eV_per_atom": -0.815, "structure_is_by_analogy": true}, {"formula": "Y3Ir8B6", "space_group": "Fmmm", "share_of_atoms": 0.094, "formation_energy_eV_per_atom": -0.811, "structure_is_by_analogy": true}], "energy_above_that_mixture_meV_per_atom": 19}, "notes_on_the_results": {"notes": ["The formation energy is relative to fcc Ca, hcp Y (ferromagnetic in r²SCAN, unlike the real metal; the moments lower that metal by about 40 meV per Y atom), fcc Ir and α-rhombohedral B.", "The magnetic order is undecided, since no order with opposed spins was tried. DFT often gives a metal weak moments that the real one lacks, so this one's may not be real."]}, "run_times": {"relaxation_and_ground_state": ["The learned potential PET-MAD, first guess at the structure, which DFT may not use (12 atoms): 15 s on 4 vCPUs (AMD EPYC).", "Our DFT code, r²SCAN single point, 5 runs (12 atoms): from 12 s (210 k-points, light settings) to 28 s (546 k-points) on 4 vCPUs (AMD EPYC), summing to 1.7 min.", "Our DFT code, r²SCAN single point (12 atoms, 560 k-points, spin-polarised): 22 s on 16 vCPUs (AMD EPYC).", "Our DFT code, r²SCAN relaxation, 3 runs (12 atoms): from 14 s (240 k-points, 5 steps) to 21 s (560 k-points, spin-polarised, 4 steps) on 16 vCPUs (AMD EPYC), summing to 52 s.", "Our DFT code, r²SCAN single point with band energies (12 atoms, 560 k-points, bands at 251 k-points, spin-polarised): 25 s on 16 vCPUs (AMD EPYC).", "Our DFT code, r²SCAN single point with density of states (12 atoms, 150 k-points, 1,200-point k-mesh for the density of states, spin-polarised): 22 s on 16 vCPUs (AMD EPYC).", "Our DFT code, r²SCAN+SOC single point with density of states (12 atoms, 150 k-points, 1,200-point k-mesh for the density of states): 2.1 min on 16 vCPUs (AMD EPYC).", "Together these used 73 vCPU-minutes."]}}